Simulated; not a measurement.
{"material": "amorphous Be₂La₂O₅ on GaN", "family": "amorphous insulators on GaN and silicon carbide", "design": {"channel": "GaN", "host": "Be", "guest": "La", "share": 0.5, "nitrogen": 0}, "what": "one cell of amorphous Be₂La₂O₅", "formula": "Be24La24O60", "method": "Quenched from the melt with the learned potential PET-MAD, which also gave the vibrations, and relaxed with its cell in r²SCAN (our DFT code). The gap with vibrations is from one snapshot, so its difference from the gap at rest is noisy. A gap is at Γ. It passes over one filled level for every 20 anions, and up to as many empty ones that are spread over fewer than ten atoms. The optical permittivity is from r²SCAN in VASP.", "check_against_measurements": {"summary": "Barriers for holes were compared with 18 photoemission values from three groups, mostly of simple oxides on GaN. A change of insulator within one group's values was 0.63 eV off, against 1.03 eV for predicting no change, but among the metal oxides alone it was hardly better than predicting no change. Barriers for electrons failed the same check (1.6 eV off, no better than no change), and oxynitrides, the interface's own dipole and the other properties are unchecked.", "properties": {"barrier for holes": {"bar": "missed, with an error in a change of 0.63 eV, where 0.5 was allowed and predicting no change gives 1.03", "least_change_taken_as_resolved": "0.65 eV"}}, "failed": {"barrier for electrons": "an error in a change of 1.63 eV, against a bar of 0.50 and 1.60 for predicting no change"}}, "known_limit": "Against 12 measured cases on GaN and SiC, ten of this method's conduction edges were within about 0.8 eV, as often high as low. MgO's was about 3 eV too low, and that of an oxide of Al and Ti 1.5 eV too high. So a change in the barrier for electrons between insulators was no better than predicting none.", "caveats": ["By our own rule, a cell is partly crystallised if its cations' strongest Bragg peak is over half a perfect crystal's. Glassy ones have 0.15 to 0.4 of it, and some lie between.", "The hybrid's gaps of these glasses can miss those of real films by about 2 eV either way. Silica's is 9.9 eV against a measured 8.9 (Afanas'ev and Stesmans, 2000), and MgO's barriers on GaN are 2.3 eV for holes and 0.1 for electrons, against a measured 1.2 and 2.8 (Supardan and colleagues, 2019)."], "quench_ps": 14.1, "partly_crystallised": false, "density_g_cm3": 5.458, "optical_permittivity_zz": 3.936, "gap_ev": {"r2scan": 4.241, "hse06": 5.346, "dielectric_dependent_pbe0": 6.141, "dielectric_dependent_pbe0_with_vibrations": 5.888}, "cations": {"Be": {"anions_around": 3.708, "median_bond_angstrom": 1.621}, "La": {"anions_around": 7.667, "median_bond_angstrom": 2.538}}, "largest_force_left_ev_angstrom": 0.045, "structure_from_learned_potential": {"lattice_angstrom": [[11.133, 0.0, 0.0], [0.0, 11.133, 0.0], [0.0, 0.0, 11.133]], "sites_fractional": [["O", 0.1882, 0.4539, 0.8262], ["Be", 0.9617, 0.5781, 0.5895], ["O", 0.4853, 0.0096, 0.3004], ["O", 0.0789, 0.1297, 0.1175], ["Be", 0.2944, 0.7879, 0.695], ["Be", 0.17, 0.5639, 0.7269], ["O", 0.3295, 0.929, 0.7472], ["La", 0.6299, 0.2134, 0.2346], ["Be", 0.7121, 0.6119, 0.591], ["O", 0.7903, 0.2348, 0.4338], ["O", 0.7476, 0.947, 0.7836], ["La", 0.5734, 0.5964, 0.2508], ["Be", 0.3177, 0.9682, 0.6002], ["La", 0.5317, 0.2648, 0.8359], ["O", 0.2142, 0.6115, 0.3818], ["O", 0.4124, 0.7183, 0.1107], ["Be", 0.0702, 0.4936, 0.0591], ["Be", 0.0948, 0.3028, 0.4263], ["O", 0.6071, 0.2066, 0.0358], ["O", 0.8203, 0.8089, 0.0217], ["O", 0.0048, 0.5193, 0.1968], ["O", 0.8699, 0.2677, 0.1646], ["O", 0.5166, 0.0528, 0.8306], ["O", 0.4063, 0.493, 0.1552], ["O", 0.4198, 0.7171, 0.691], ["Be", 0.3737, 0.7948, 0.2173], ["La", 0.5992, 0.3794, 0.5144], ["La", 0.1707, 0.2263, 0.9165], ["O", 0.8313, 0.5468, 0.5467], ["O", 0.7356, 0.0307, 0.2279], ["O", 0.7046, 0.6828, 0.7092], ["O", 0.419, 0.775, 0.348], ["O", 0.4493, 0.9628, 0.5212], ["Be", 0.4586, 0.0692, 0.426], ["La", 0.8291, 0.3352, 0.9716], ["La", 0.9653, 0.994, 0.0093], ["La", 0.7134, 0.0784, 0.5492], ["O", 0.0441, 0.6716, 0.5251], ["O", 0.3088, 0.0322, 0.9727], ["O", 0.6428, 0.8754, 0.3984], ["La", 0.2911, 0.3198, 0.6228], ["O", 0.6629, 0.416, 0.293], ["Be", 0.1018, 0.7538, 0.6387], ["La", 0.5543, 0.8731, 0.7208], ["O", 0.0641, 0.8162, 0.9668], ["O", 0.6113, 0.5996, 0.4963], ["O", 0.9786, 0.8542, 0.2835], ["O", 0.1868, 0.7063, 0.7497], ["La", 0.2853, 0.0778, 0.1804], ["Be", 0.3435, 0.5926, 0.0719], ["O", 0.3559, 0.3513, 0.9764], ["La", 0.907, 0.3205, 0.6328], ["Be", 0.5389, 0.758, 0.0508], ["Be", 0.3864, 0.292, 0.3669], ["O", 0.0521, 0.4357, 0.4707], ["O", 0.6335, 0.645, 0.0501], ["Be", 0.1345, 0.5574, 0.4914], ["La", 0.1684, 0.8245, 0.3723], ["O", 0.1937, 0.5866, 0.0876], ["Be", 0.4975, 0.886, 0.3975], ["O", 0.2481, 0.0848, 0.5725], ["O", 0.6701, 0.25, 0.659], ["La", 0.6458, 0.9961, 0.9904], ["La", 0.8751, 0.429, 0.3198], ["O", 0.3305, 0.1877, 0.7823], ["O", 0.246, 0.2638, 0.4129], ["O", 0.8162, 0.1202, 0.9235], ["La", 0.0513, 0.0171, 0.6511], ["Be", 0.0269, 0.2648, 0.1563], ["O", 0.3951, 0.2704, 0.2161], ["O", 0.9849, 0.3289, 0.8232], ["Be", 0.3677, 0.0506, 0.8349], ["O", 0.0483, 0.2891, 0.2952], ["O", 0.7843, 0.681, 0.2355], ["O", 0.4101, 0.4252, 0.4178], ["Be", 0.7257, 0.746, 0.1111], ["Be", 0.8139, 0.0674, 0.7962], ["La", 0.9845, 0.7086, 0.1298], ["Be", 0.2982, 0.4667, 0.9125], ["Be", 0.0341, 0.466, 0.8373], ["Be", 0.402, 0.363, 0.1076], ["O", 0.3645, 0.5856, 0.9293], ["O", 0.2257, 0.8381, 0.5737], ["O", 0.979, 0.5361, 0.9541], ["La", 0.2115, 0.4516, 0.2566], ["Be", 0.1893, 0.1334, 0.4567], ["O", 0.0624, 0.0609, 0.8496], ["O", 0.526, 0.8127, 0.9201], ["La", 0.556, 0.5872, 0.8461], ["O", 0.2611, 0.868, 0.1854], ["O", 0.4855, 0.2032, 0.4391], ["O", 0.6756, 0.4223, 0.8731], ["O", 0.0952, 0.3548, 0.0693], ["Be", 0.6385, 0.9325, 0.2624], ["La", 0.8903, 0.7235, 0.8271], ["O", 0.6132, 0.8418, 0.151], ["O", 0.8714, 0.1237, 0.6848], ["O", 0.0047, 0.5433, 0.7165], ["La", 0.3928, 0.6187, 0.5124], ["O", 0.4654, 0.4186, 0.6829], ["O", 0.8812, 0.9758, 0.4837], ["La", 0.8323, 0.784, 0.4188], ["La", 0.9428, 0.0919, 0.3225], ["La", 0.2697, 0.8111, 0.9492], ["O", 0.053, 0.1995, 0.5156], ["O", 0.1592, 0.0397, 0.355], ["O", 0.9878, 0.8232, 0.6843], ["O", 0.2236, 0.525, 0.6013]]}, "structure_after_r2scan": {"lattice_angstrom": [[10.724, -0.138, -0.055], [-0.138, 11.233, 0.002], [-0.055, 0.002, 11.392]], "sites_fractional": [["O", 0.1962, 0.4495, 0.8136], ["Be", 0.9525, 0.5653, 0.5948], ["O", 0.4274, 0.0167, 0.3246], ["O", 0.062, 0.1275, 0.1139], ["Be", 0.2954, 0.7832, 0.6989], ["Be", 0.1688, 0.5635, 0.7213], ["O", 0.3285, 0.9272, 0.7423], ["La", 0.6266, 0.217, 0.2375], ["Be", 0.7153, 0.6119, 0.5994], ["O", 0.7829, 0.2295, 0.4248], ["O", 0.7713, 0.9371, 0.8365], ["La", 0.5698, 0.5982, 0.2515], ["Be", 0.3367, 0.955, 0.6005], ["La", 0.5376, 0.2656, 0.8317], ["O", 0.2028, 0.6211, 0.3761], ["O", 0.4137, 0.7165, 0.1111], ["Be", 0.0709, 0.4931, 0.0578], ["Be", 0.0953, 0.3022, 0.4284], ["O", 0.5672, 0.205, 0.049], ["O", 0.8459, 0.781, 0.037], ["O", 0.9918, 0.5176, 0.1813], ["O", 0.8588, 0.2733, 0.1704], ["O", 0.5259, 0.0553, 0.8083], ["O", 0.4093, 0.4886, 0.1472], ["O", 0.4253, 0.7169, 0.6971], ["Be", 0.3684, 0.7919, 0.2125], ["La", 0.6032, 0.3919, 0.5115], ["La", 0.167, 0.2203, 0.9175], ["O", 0.8177, 0.5193, 0.5611], ["O", 0.745, 0.0341, 0.1938], ["O", 0.7173, 0.6817, 0.715], ["O", 0.4204, 0.7811, 0.3412], ["O", 0.4769, 0.9523, 0.5349], ["Be", 0.4155, 0.0762, 0.4532], ["La", 0.8398, 0.3472, 0.9806], ["La", 0.9384, 0.9866, 0.0052], ["La", 0.6921, 0.0853, 0.5402], ["O", 0.0296, 0.6627, 0.5281], ["O", 0.3302, 0.028, 0.9654], ["O", 0.6475, 0.9021, 0.3718], ["La", 0.2879, 0.3342, 0.6246], ["O", 0.6578, 0.4173, 0.2957], ["Be", 0.0983, 0.7491, 0.6312], ["La", 0.5751, 0.8658, 0.7292], ["O", 0.0713, 0.8206, 0.9686], ["O", 0.6192, 0.6234, 0.4981], ["O", 0.9828, 0.8553, 0.3021], ["O", 0.1787, 0.7043, 0.7506], ["La", 0.2835, 0.0805, 0.1751], ["Be", 0.3444, 0.5896, 0.069], ["O", 0.356, 0.3489, 0.9714], ["La", 0.8979, 0.3125, 0.6395], ["Be", 0.5463, 0.7541, 0.0499], ["Be", 0.3862, 0.2972, 0.372], ["O", 0.052, 0.4323, 0.4691], ["O", 0.6366, 0.6407, 0.0521], ["Be", 0.1287, 0.5622, 0.486], ["La", 0.1875, 0.8528, 0.3786], ["O", 0.1944, 0.5834, 0.0894], ["Be", 0.4979, 0.9037, 0.3867], ["O", 0.2835, 0.0647, 0.5314], ["O", 0.6772, 0.2651, 0.6526], ["La", 0.6177, 0.0098, 0.9947], ["La", 0.8763, 0.4311, 0.3196], ["O", 0.3186, 0.1809, 0.7712], ["O", 0.2469, 0.2709, 0.4204], ["O", 0.7895, 0.146, 0.9197], ["La", 0.0423, 0.016, 0.655], ["Be", 0.0217, 0.263, 0.1582], ["O", 0.3847, 0.2758, 0.221], ["O", 0.9885, 0.3217, 0.8229], ["Be", 0.3695, 0.0488, 0.8224], ["O", 0.0495, 0.2885, 0.2959], ["O", 0.7828, 0.6798, 0.2484], ["O", 0.4109, 0.4384, 0.4133], ["Be", 0.7389, 0.7311, 0.1148], ["Be", 0.8071, 0.0701, 0.8084], ["La", 0.0154, 0.7167, 0.1485], ["Be", 0.3016, 0.4626, 0.908], ["Be", 0.0409, 0.4572, 0.8322], ["Be", 0.4044, 0.3576, 0.103], ["O", 0.3644, 0.5841, 0.93], ["O", 0.2358, 0.822, 0.574], ["O", 0.9899, 0.5291, 0.9438], ["La", 0.2159, 0.4528, 0.2601], ["Be", 0.1911, 0.1373, 0.4518], ["O", 0.0474, 0.0566, 0.8506], ["O", 0.5256, 0.8114, 0.9223], ["La", 0.5607, 0.5854, 0.8497], ["O", 0.2508, 0.8624, 0.1795], ["O", 0.4848, 0.209, 0.4461], ["O", 0.6756, 0.4208, 0.8824], ["O", 0.0917, 0.3523, 0.0697], ["Be", 0.6731, 0.9226, 0.2397], ["La", 0.9199, 0.7163, 0.8392], ["O", 0.6232, 0.8396, 0.1413], ["O", 0.8532, 0.1103, 0.6872], ["O", 0.0066, 0.5324, 0.7149], ["La", 0.3944, 0.6369, 0.5097], ["O", 0.4705, 0.4228, 0.6868], ["O", 0.8718, 0.9795, 0.4878], ["La", 0.8331, 0.7853, 0.4294], ["La", 0.9357, 0.091, 0.3201], ["La", 0.2803, 0.8122, 0.9457], ["O", 0.0631, 0.1957, 0.5225], ["O", 0.1502, 0.0553, 0.3442], ["O", 0.9862, 0.8237, 0.6736], ["O", 0.2248, 0.5353, 0.596]]}, "run_times": ["r²SCAN and HSE06 on the channel's crystal in our DFT code (4 atoms): 11 s on 16 vCPUs (Intel Xeon).", "melt, quench and vibrations of the glass with PET-MAD, 6 runs (108 atoms): 2,300 to 4,019 s each on 4 vCPUs (AMD EPYC).", "r²SCAN relaxation of the glass in our DFT code, 6 runs (108 atoms): 173 to 615 s each on 16 vCPUs (AMD EPYC, Intel Xeon).", "levels of the glass in our DFT code, once with HSE06 and twice with dielectric-dependent PBE0, 6 runs (108 atoms): 226 to 389 s each on 16 vCPUs (AMD EPYC, Intel Xeon).", "melt and quench of the insulator on the channel with PET-MAD, 10 runs (294 atoms): 801 to 4,355 s each on 16 vCPUs (AMD EPYC, Intel Xeon).", "r²SCAN relaxation of the stack in our DFT code, 10 runs (384 atoms): 479 to 1,226 s each on 16 vCPUs (AMD EPYC, Intel Xeon)."]}